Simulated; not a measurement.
{"formula": "C10H8CoN2O6V2", "space_group": "P-1", "property": "effective masses", "method": {"name": "r²SCAN+rVV10 without spin–orbit coupling or phonons, as the bare bands' conductivity masses, averaged over each edge's carriers at 300 K", "program": "The DFT code and BoltzTraP2 26.3.1"}, "notes": ["A carrier's mass is the harmonic mean over directions.", "The distance to the next band is the least at one k-point, among the states within 0.1 eV of the edge.", "The moments are held in their order, which a real crystal may have lost at 300 K. Another order, even of nearly the same energy, can halve or double a heavy mass.", "Values are capped at 50 mₑ. A heavier mass is only rough, and the interpolation's noise can make it far too light.", "Coordinates of k are in the reciprocal axes of the conventional cell.", "The remaining notes are on the crystal's structure and ground state.", "Without a U, the gap in r²SCAN+rVV10 of a compound with moments on an open d shell can be several times too narrow.", "r²SCAN+rVV10 can choose the wrong magnetic order, or give one to a crystal that really has none."], "caution": "Some of these results are doubtful; see the notes after them.", "structure": {"cell": {"a": 8.015, "b": 8.467, "c": 9.915, "alpha": 87.03, "beta": 77.16, "gamma": 75.8}, "sites": [["N", "2i", 0.0154, 0.3492, 0.2532], ["N", "2i", 0.3378, 0.6626, 0.3621], ["H", "2i", 0.022, 0.1118, 0.2117], ["H", "2i", 0.028, 0.5865, 0.2751], ["H", "2i", 0.2266, 0.9024, 0.3224], ["H", "2i", 0.2513, 0.0913, 0.9944], ["H", "2i", 0.2563, 0.5883, 0.0632], ["H", "2i", 0.3074, 0.586, 0.83], ["H", "2i", 0.4437, 0.9141, 0.1017], ["H", "2i", 0.4672, 0.4249, 0.3856], ["Co", "2i", 0.1644, 0.6596, 0.5509], ["V", "2i", 0.2287, 0.2246, 0.5292], ["V", "2i", 0.3772, 0.9095, 0.7028], ["C", "2i", 0.0791, 0.2139, 0.1752], ["C", "2i", 0.0804, 0.479, 0.2104], ["C", "2i", 0.208, 0.2028, 0.0549], ["C", "2i", 0.2083, 0.4793, 0.0912], ["C", "2i", 0.2763, 0.3381, 0.011], ["C", "2i", 0.3319, 0.7972, 0.2836], ["C", "2i", 0.4082, 0.4748, 0.8021], ["C", "2i", 0.412, 0.3355, 0.8836], ["C", "2i", 0.4537, 0.803, 0.1614], ["C", "2i", 0.4663, 0.5301, 0.319], ["O", "2i", 0.0356, 0.1992, 0.5119], ["O", "2i", 0.2134, 0.423, 0.5452], ["O", "2i", 0.2697, 0.8004, 0.6331], ["O", "2i", 0.2834, 0.1224, 0.6799], ["O", "2i", 0.3582, 0.868, 0.8652], ["O", "2i", 0.3929, 0.1416, 0.3833]], "relaxed_in": "r²SCAN+rVV10", "starting_structure": "a measured one from the Crystallography Open Database"}, "values": {"electron_mass_mₑ": 12, "electron_masses_by_direction_mₑ": {"at 19° from the normal to the bc plane": 5.3, "at 15° from b": 17, "at 3° from the normal to the ab plane": "over 50"}, "electron_density_of_states_mass_mₑ": 11, "effective_density_of_conduction_states_at_300_K_per_cm3": 9.4e+20, "conduction_bottom_at": "zone-boundary point k = (0.5, 0, 0.5)", "distance_to_the_next_conduction_band_of_its_spin_eV": 0.05, "hole_mass_mₑ": 29, "hole_masses_by_direction_mₑ": {"at 12° from [110]": 18, "at 12° from [1−10]": 32, "at 6° from c": "over 50"}, "hole_density_of_states_mass_mₑ": 12, "effective_density_of_valence_states_at_300_K_per_cm3": 1e+21, "valence_top_at": "zone-boundary point k = (0, 0, 0.5)", "distance_to_the_next_valence_band_of_its_spin_eV": 0.07}, "ground_state": {"method": "r²SCAN+rVV10", "program": "dft", "energy_above_hull_meV_per_atom": 177, "magnetic_order": "antiferromagnetic"}, "notes_on_the_results": {"notes": ["Electrons, whose edge lies at the zone-boundary point k = (0.5, 0, 0.5): 5.31 mₑ at 19° from the normal to the bc plane, 16.8 at 15° from b and 240 at 3° from the normal to the ab plane, with a harmonic mean of 11.9. Their density-of-states mass, with all bands and valleys, is 11.2 mₑ. At the edge's own wavevector, the next band of its spin lies 0.06 eV higher. Among the states within 0.1 eV of the edge, that vertical distance falls to about 0.05 eV.", "Holes, whose edge lies at the zone-boundary point k = (0, 0, 0.5): 18.4 mₑ at 12° from [110], 32.3 at 12° from [1−10] and 56 at 6° from c, with a harmonic mean of 29.0. Their density-of-states mass, with all bands and valleys, is 12.0 mₑ. At the edge's own wavevector, the next band of its spin lies 0.17 eV lower. Among the states within 0.1 eV of the edge, that vertical distance falls to about 0.07 eV.", "The gap of these bands, 1.48 eV, is well under HSE06's, 3.20, but HSE06 can overstate the gaps of such compounds, so either may be the nearer."], "on_the_method": {"known_error": "We have no test on magnets or on bands as narrow as its electrons' and holes', whose masses depend strongly on the functional, and whose real carriers often hop as small polarons."}}, "run_times": {"this_property": ["r²SCAN+rVV10 single point with band energies, 5 runs (58 atoms, 80 k-points, spin-polarised): from 2.3 min (bands at 1 k-point) to 9.7 min (bands at 320 k-points) on 16 vCPUs (AMD EPYC), summing to 31 min.", "BoltzTraP2, band interpolation and Boltzmann transport (58 atoms, 14 bands, 317 irreducible k-points): 5 s on 4 vCPUs (Intel Xeon).", "Together these used 8.2 vCPU-hours."]}}